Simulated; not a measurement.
{"step": "MoO2(acac)2* → MoO2(CH3C(O)CC(CH3)O)(acac)* + H*", "covered_by": "acac*, 3 in the cell, or 1.7 a nm²", "abbreviations": {"acac": "acetylacetonate, C5H7O2"}, "face": "Mo(110)", "about": "Part of a network of reactions for the thermal atomic layer deposition of Mo on itself. The slab was cut from the crystal at rev-vdW-DF2's lattice (a = 3.149 Å), and is 6.7 Å thick, with its lowest 50% of atoms held. In rev-vdW-DF2's tests of this slab with Cl, CO and an adatom, a finer k-mesh than the energies' moved an energy of adsorption by up to 0.03 eV (1.5%), a wider cell (where the site was the same) by 0.02 eV (0.8%), and more held layers by 0.02 eV (0.9%), where the percentages are of those energies' mean size. ", "method": "Plane-wave PAW DFT in our DFT code. rev-vdW-DF2 made the structures and vibrations, from starts that learned potentials proposed, and r²SCAN+rVV10, optB88-vdW and RPBE are single points on those structures. optB88-vdW is close kin to rev-vdW-DF2, so their agreement shows little. RPBE has no dispersion, so it binds large fragments too weakly, to the slab and to each other. A star marks what is adsorbed. Energies are electronic, with no zero-point energy unless they say so. PET-MAD ran with D3 dispersion. The slab is Mo100, with its lowest 50 atoms held, in a cell of 1.75 nm² by 25 Å, with a dipole correction. Its k-mesh is 2×2 shifted for structures and 3×3 for energies, which are extrapolated from a Gaussian smearing of 0.2 eV. Each energy had a search for lower electronic states. rev-vdW-DF2's also tested for a magnet, and the other methods have spin only where it found one. In a bond or a structure the slab's atoms are marked (s) and the layer's (l), and z is from the slab's highest atom under the layer alone. Atoms count as bonded within 1.22 times the sum of their covalent radii plus 0.1 Å, and hollows of different stacking aren't told apart. Wavenumbers are with the slab held still, so by the reduced mass the stretch of a bond to one of its atoms is too low, by up to about half where that atom is much the lighter. The layer is held still too, so the stretch of a heavy atom's bond to one of its light atoms can be several times too low. The layer's copies are spectators, and whatever the equation names is added to them. Every structure has that same count, which stay whole on the slab but are arranged anew, and its energy is taken against the layer alone, as its own search arranged it, which needn't be the lowest way. What is added can squeeze the spectators into the rest of a small cell, which can cost more than on a wide face at this coverage. Only a metal atom that is added, bare or in a complex, may bond to spectators, and not if one of its ligands is their like. Any other bond to one counts as another species, and so as another step. Whether such a layer would form, or last at a process's temperature, isn't tested here. Each reactant and product is at its lowest found, in a cell of its own with the whole layer. But MoO2(acac)2* was sought by landing the free molecule, so a lower form may lie behind a barrier. A path may pass through such a form, and the values still count from the given one.", "the_layer_alone_in_rev-vdW-DF2": {"copies_by_their_bonds": {"C to 1 Mo (×2); C to 2 Mo; O to 2 Mo (×2)": 2, "C to 1 Mo (×3); O to 2 Mo; O to 3 Mo": 1}}, "search": "The learned potential PET-MAD began 18 scans and 40 guesses with the bonds half made, tried tops in 64 further arrangements of the spectators, and refined the lowest. DFT tried 3 of its lowest paths, and a lower one may exist. Moves between sites, of the spectators too, are taken to be faster than the step.", "known_errors": ["Against 15 barriers of small molecules on Ru, Rh, Ir and NiAl, derived from measurements (three are those of functionals that match molecular beams, one of them RPBE), the mean absolute error was 0.41 eV (46% of the mean size) in rev-vdW-DF2, 0.50 (55%) in r²SCAN+rVV10, 0.35 (39%) in optB88-vdW and 0.16 (18%) in RPBE. On average rev-vdW-DF2 put the 7 from the gas 0.56 eV (77%) too low, the 5 splittings on the surface 0.29 eV (31%) too low and the 3 recombinations 0.28 eV (22%) too high. In rev-vdW-DF2, 29 differences between them of over 0.2 eV (0.87 on average) were 58% off, and 86% had the right sign. So rev-vdW-DF2 missed our pass mark (0.2 eV and 25%, with differences under 50% off and 85% right in sign). RPBE met it. Trends between faces are barely tested. No measured case had a halogen, a precursor or a large ligand, or was on Mo or a silicide.", "In all 26 whole reactions that were checked against tabulated enthalpies (of metal halides, carbonyls and RuO₄), all four methods put the way from the gaseous precursor to the film too far uphill, by a mean 1.6 to 1.9 eV a molecule (47% to 57% of the mean size). Their spread doesn't show this error, and how it's shared among the steps is unknown.", "That check is of clean faces. Among spectators only two values were checked, water's binding among O on Ru and CO's barrier to burning among O on Rh (with 0.44 of a layer, against the measured 0.5), and the mean absolute error was 0.18 eV (20% of the mean size) in rev-vdW-DF2, 0.33 (37%) in r²SCAN+rVV10, 0.18 (21%) in optB88-vdW and 0.27 (30%) in RPBE. These are too few for a pass.", "A lower arrangement may exist. A fragment that is no step's reactant has seldom had such a start.", "Of 161 random states and tops on covered faces, a search twice as long from another seed found one lower by over 0.1 eV for 29 (18%), by 1.12 eV at most, and only a higher one for 25. It found one for 1 of the 2 that had none.", "In 14 random cases with no spin in the narrower cells, VASP's r²SCAN+rVV10 gave the saddles' heights over their two ends within 0.008 eV of this program's on average (1.0% of their mean size), and 0.04 eV at worst."], "outcome": "The top is a saddle that was converged on DFT's forces, with a negative curvature along its mode. DFT relaxations from its two sides gave the structures before and after it. Those could stop at 0.05 eV/Å, so either may be a shelf and no true minimum.", "top_above_the_reactants_eV": {"covered": {"rev-vdW-DF2": 0.92, "r²SCAN+rVV10": 0.86, "optB88-vdW": 1.13, "RPBE": 0.97, "range": "0.27 eV, 28% of their mean size (0.27 eV without RPBE)"}, "clean": {"r²SCAN+rVV10": 0.68, "optB88-vdW": 0.68, "RPBE": 0.7}}, "top_above_the_free_molecule_eV": {"covered": {"rev-vdW-DF2": -4.52, "r²SCAN+rVV10": -5.3, "optB88-vdW": -4.43, "RPBE": -0.24, "range": "5.06 eV, 140% of their mean size (0.87 eV without RPBE)", "signs": "agree"}, "clean": {"rev-vdW-DF2": -5.41, "r²SCAN+rVV10": -5.99, "optB88-vdW": -5.27, "RPBE": -2.04}}, "rise_of_the_top_from_the_clean_face_eV": {"rev-vdW-DF2": 0.88, "r²SCAN+rVV10": 0.68, "optB88-vdW": 0.84, "RPBE": 1.8, "range": "1.12 eV, 107% of their mean size (0.20 eV without RPBE)", "signs": "agree"}, "entrance": "PET-MAD pressed the molecule through the layer onto the slab and lifted it off in several ways, and DFT relaxed only the highest point of the lowest one or two, with the height of its centre held and springs that keep its bonds from stretching far, which can raise it. A point whose layer then moved by over 0.8 Å is passed over, so the easiest way in may be lower. It lay 3.2 Å from the slab, and at -0.63 eV against the free molecule in rev-vdW-DF2. So no clear barrier over the gas was seen, but the potential may hide one further in. The layer moved by up to 0.6 Å in that relaxation, so a point further in may lie higher.", "rates": {"about": "By transition-state theory, at kT/h over the highest in free energy of the top and the two sides, with no tunnelling, diffusion or count of equivalent paths. Where two fragments meet, a constant is per site, and is to be multiplied by both coverages. The adsorbate's atoms vibrate harmonically on a rigid slab, with imaginary modes and those under 50 cm⁻¹ raised to that, which understates the entropy of what is loosely bound. They leave out the layer's own vibrations and the entropy of its arrangements. The products apart have no energy here, so no rise to them is counted.", "°C": [200, 300, 400], "forward": {"rev-vdW-DF2_zero_point_change_to_the_top_eV": -0.2, "rev-vdW-DF2_prefactor_over_the_top_at_300_°C_per_s": "1.4e+13", "log10_rate_constant_per_s": {"rev-vdW-DF2": [5.4, 6.8, 7.8], "r²SCAN+rVV10": [5.9, 7.3, 8.2], "optB88-vdW": [3.1, 5.0, 6.3], "RPBE": [4.8, 6.4, 7.5], "range": [2.8, 2.3, 1.9], "range_without_RPBE": [2.8, 2.3, 1.9]}}, "from_the_gas": {"about": "Of an ideal gas that is trapped at every collision, and then either leaves or takes this step, on 15 sites a nm². It assumes a free way to where the path begins, which may be a ready hole in the layer, so the real chance may be orders of magnitude lower.", "collisions_per_site_and_s_at_10_Pa": [4500.0, 4100.0, 3700.0], "log10_chance_per_collision_if_the_way_in_is_free": {"rev-vdW-DF2": [0.0, 0.0, 0.0], "r²SCAN+rVV10": [0.0, 0.0, 0.0], "optB88-vdW": [0.0, 0.0, 0.0], "RPBE": [-5.1, -5.8, -6.2], "range": [5.1, 5.8, 6.2], "range_without_RPBE": [0.0, 0.0, 0.0]}}}, "in_rev-vdW-DF2": {"apart": {"MoO2(acac)2*": "Mo to 4 Mo; C to 1 Mo; C to 2 Mo; O to 1 Mo; O to 3 Mo (×2)", "H*": "H to 3 Mo"}, "along_the_path": {"before": {"eV_against_the_top_on_the_structures_mesh": -0.51, "parting_C8–H9_Å": 1.14, "bonded": "Mo to 4 Mo; C to 2 Mo; H to 1 Mo; C to 1 Mo; O to 2 Mo; O to 3 Mo (×2)"}, "top": {"eV_against_the_top_on_the_structures_mesh": 0.0, "parting_C8–H9_Å": 1.54, "bonded": "Mo to 3 Mo; C to 2 Mo (×2); H to 1 Mo; O to 2 Mo; O to 3 Mo (×2)"}, "after": {"eV_against_the_top_on_the_structures_mesh": -0.74, "parting_C8–H9_Å": 2.85, "bonded": "Mo to 4 Mo; C to 2 Mo; H to 3 Mo; C to 1 Mo; O to 2 Mo; O to 3 Mo (×2)"}}, "at_the_top": {"bonds_to_the_slab_Å": {"Mo1–Mo(s)": [2.59, 2.86, 2.96], "C8–Mo(s)": [2.14, 2.35], "H9–Mo(s)": [1.84], "C10–Mo(s)": [2.3, 2.52], "O15–Mo(s)": [2.16, 2.45], "O30–Mo(s)": [2.04, 2.07, 2.27], "O31–Mo(s)": [2.01, 2.07, 2.33]}, "own_bonds_Å": {"C2–C6": 1.49, "Mo1–O7": 2.09, "C6–O7": 1.3, "C6–C8": 1.42, "C8–C10": 1.48, "C10–C11": 1.51, "Mo1–O15": 2.23, "C10–O15": 1.42, "C16–C20": 1.5, "Mo1–O21": 2.05, "C20–O21": 1.29, "C20–C22": 1.4, "C22–C24": 1.4, "C24–C25": 1.5, "Mo1–O29": 2.06, "C24–O29": 1.29, "Mo1–O30": 2.27, "Mo1–O31": 2.18}, "bader_charge_e": -2.82, "bader_charges_e": {"Mo1": 1.65, "C2": -0.0, "C6": 0.7, "O7": -1.1, "C8": -0.42, "C10": 0.21, "C11": 0.03, "O15": -1.04, "C16": 0.02, "C20": 0.74, "O21": -1.1, "C22": -0.05, "C24": 0.73, "C25": 0.01, "O29": -1.12, "O30": -1.09, "O31": -1.09}, "work_function_eV": {"the_layer_alone": 3.88, "with_it": 3.47}, "wavenumbers_cm-1": "1138i 59 64 80 89 92 104 128 142 146 157 163 166 182 191 202 212 223 230 242 251 259 268 279 288 313 332 366 394 409 418 430 442 468 476 496 500 529 541 549 575 578 638 646 655 770 770 876 930 933 948 995 999 1000 1006 1013 1014 1019 1076 1156 1174 1266 1301 1332 1340 1341 1350 1354 1366 1392 1411 1412 1419 1422 1424 1427 1436 1505 1512 1615 2882 2907 2938 2939 2948 2980 2989 3006 3010 3011 3043 3044 3105", "to_the_nearest_spectators_Å": ["H14–H(l) 2.24", "C2–H(l) 2.59", "O29–O(l) 2.74"], "structure_Å": "Mo1 0.00 0.00 2.12; C2 2.14 -3.42 3.18; H3 2.61 -3.42 4.18; H4 1.16 -3.90 3.26; H5 2.79 -4.00 2.50; C6 2.00 -2.00 2.73; O7 1.09 -1.29 3.35; C8 2.81 -1.38 1.75; H9 3.92 -2.40 1.46; C10 3.11 0.07 1.87; C11 3.97 0.51 3.03; H12 3.47 0.25 3.98; H13 4.96 0.02 2.99; H14 4.11 1.60 3.01; O15 1.98 0.93 1.71; C16 -0.18 3.20 5.04; H17 0.81 3.03 5.49; H18 -0.89 3.53 5.82; H19 -0.07 4.00 4.30; C20 -0.64 1.96 4.33; O21 0.25 1.43 3.57; C22 -1.93 1.46 4.53; H23 -2.58 1.99 5.23; C24 -2.40 0.26 3.97; C25 -3.73 -0.31 4.39; H26 -4.34 -0.52 3.49; H27 -4.28 0.37 5.05; H28 -3.58 -1.26 4.91; O29 -1.75 -0.44 3.12; O30 -0.96 1.86 1.23; O31 -0.26 -1.98 1.27; Mo(s) -1.57 -1.25 -0.06; Mo(s) 1.26 -1.43 -0.01; Mo(s) 0.41 1.17 -0.15; Mo(s) 3.97 -1.33 -0.04; Mo(s) 3.10 1.24 -0.11; Mo(s) -2.41 1.30 -0.09; Mo(s) -0.48 3.71 0.03; Mo(s) -0.46 -3.85 -0.10; H(l) 5.39 3.12 1.98; H(l) 2.45 -5.91 3.80; O(l) -3.03 -2.09 1.34"}}, "doubts": ["Some of these results are doubtful; see the notes after them."], "notes_on_the_results": {"doubts": ["In rev-vdW-DF2 1 of 4 starts of MoO2(acac)2* on the clean face didn't stay as they were. The lowest of those became MoO(acac)2* + O*, 0.04 eV below the given state, which may be short-lived."]}, "run_times": ["a search for a fragment's layers with the learned potential PET-MAD (212 atoms): 4,289 s on 16 vCPUs (AMD EPYC).", "anneals by molecular dynamics, and relaxations with a learned potential, and not DFT (142 atoms): 137 s on one shared H100.", "relaxations with a learned potential, and not DFT (142 atoms): 2 s on one shared H100.", "rev-vdW-DF2 relaxation of a slab in our DFT code, 5 runs (142 atoms): 402 to 2,271 s each on 16 vCPUs (AMD EPYC, Intel Xeon).", "a run of our DFT code that needed more memory, 2 runs (142 to 173 atoms): 266 to 351 s each on 16 vCPUs (AMD EPYC).", "rev-vdW-DF2 single point on a slab in our DFT code, with a search for lower electronic states, 2 runs (142 to 173 atoms): 374 to 418 s each on 32 vCPUs (AMD EPYC, Intel Xeon).", "a search for a fragment's poses with the learned potential PET-MAD (131 atoms): 2,301 s on 16 vCPUs (AMD EPYC).", "a search for a step's saddles with the learned potential PET-MAD, 2 runs (131 to 173 atoms): 603 to 3,493 s each on 16 vCPUs (AMD EPYC, Intel Xeon).", "a search for a fragment's poses among spectators with the learned potential PET-MAD (173 atoms): 2,228 s on 16 vCPUs (Intel Xeon).", "rev-vdW-DF2 search for a saddle and its ends in our DFT code, with the learned potential PET-MAD choosing the steps (173 atoms): 4,995 s on 16 vCPUs (AMD EPYC).", "rev-vdW-DF2 single point on a slab in our DFT code, with a search for lower electronic states, 2 runs (142 atoms): 791 to 836 s each on 16 vCPUs (AMD EPYC, Intel Xeon).", "r²SCAN+rVV10 single point on a slab in our DFT code, with a search for lower electronic states, 2 runs (142 to 173 atoms): 429 to 1,517 s each on 16 vCPUs (AMD EPYC, Intel Xeon).", "optB88-vdW single point on a slab in our DFT code, with a search for lower electronic states, 2 runs (142 to 173 atoms): 150 to 233 s each on 16 vCPUs (AMD EPYC, Intel Xeon).", "RPBE single point on a slab in our DFT code, with a search for lower electronic states, 2 runs (142 to 173 atoms): 131 to 248 s each on 16 vCPUs (Intel Xeon).", "rev-vdW-DF2 force constants of an adsorbate by finite differences in our DFT code, 6 runs (173 atoms): 1,283 to 3,461 s each on 16 vCPUs (AMD EPYC, Intel Xeon)."]}